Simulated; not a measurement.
{"formula": "Hf2Zn2Sn", "space_group": "Cmmm", "property": "plasma frequency and Fermi velocity", "method": {"name": "r²SCAN", "program": "The DFT code and BoltzTraP2 26.3.1", "known_error": "In our tests on 28 metals, its plasma frequencies missed the measured ones by 13% in the median and were mostly too high, most of all in the magnets Fe and FeSn, at 1.7 and 2.6 times the measured."}, "notes": ["BoltzTraP2 interpolated the bands from 908 irreducible k-points. The sums over the Fermi surface are at 300 K, without spin–orbit coupling. The plasma frequency is Drude's, unscreened. All electrons are taken to have one mean free path λ, which isn't calculated. Correlations that make electrons heavier are left out."], "values": {"plasma_frequency_eV": 3.7, "rms_fermi_velocity_1e5_m_per_s": 4.66, "resistivity_times_mean_free_path_1e-16_ohm_m2": 18.2, "lowest_plasma_frequency_eV": 3.47, "highest_plasma_frequency_eV": 4.09, "resistivity_times_mean_free_path_along_best_axis_1e-16_ohm_m2": 17.6, "resistivity_times_mean_free_path_along_worst_axis_1e-16_ohm_m2": 19.3}, "structure": {"cell": {"a": 4.272, "b": 13.366, "c": 3.212}, "sites": [["Hf", "4i", 0, 0.1213, 0], ["Zn", "4j", 0, 0.2966, 0.5], ["Sn", "2c", 0.5, 0, 0.5]], "relaxed_in": "r²SCAN", "starting_structure": "a calculated one from the Alexandria database"}, "ground_state": {"method": "r²SCAN", "program": "dft", "energy_above_hull_meV_per_atom": 55, "magnetic_order": "none"}, "notes_on_the_results": {"notes": ["The plasma frequency is 4.09 eV along c, 3.52 along b and 3.47 along a, with a root mean square of 3.70. On their own k-mesh, these sums have 0.44 states per eV and atom at the Fermi level.", "The resistivity times λ is 17.6 × 10⁻¹⁶ Ω m² along c, 17.7 along b and 19.3 along a, with a harmonic mean of 18.2."]}, "run_times": {"this_property": ["r²SCAN single point with band energies, 4 runs (5 atoms, 480 k-points): from 14 s (bands at 149 k-points) to 25 s (bands at 320 k-points) on 4 vCPUs (AMD EPYC), summing to 75 s.", "r²SCAN single point with band energies (5 atoms, 480 k-points, bands at 908 k-points): 13 s on 16 vCPUs (AMD EPYC).", "BoltzTraP2, band interpolation and Boltzmann transport, 3 runs (5 atoms, 4 bands): from 6 s (149 irreducible k-points) to 9 s (908 irreducible k-points) on 4 vCPUs (AMD EPYC), summing to 22 s.", "Together these used 9.9 vCPU-minutes."]}}